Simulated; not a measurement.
{"formula": "FeRh9Pt2", "space_group": "P4/mmm", "property": "orbital make-up of the electronic states", "method": {"name": "r²SCAN, with Löwdin's projections of the states", "program": "our DFT code", "known_error": "In our tests on 61 crystals, our DFT code and VASP agreed within 0.05 eV on a centre and 1 point on a share nine times in ten, but another choice of orbitals often changes a share by 10 to 60% of itself, and typically moves a centre by 0.1 eV, or by 0.3 for an early metal's d and 0.7 for a metal's p."}, "notes": ["Our DFT code projects the states on free atoms' orbitals, made orthogonal by Löwdin's method, and our own script averages over energy, so counts and shares are approximate.", "A shell's centre is the mean energy of the middle 80% of its filled states, over all its element's atoms, and its marks are the means around their 10% and 90% points. Its count includes its share of the bonds, so a formally empty shell has one too.", "Energies are from the Fermi level, and states are counted down to −12 eV. A shell may have gaps between its marks, so its centre is a mean and needn't be a level. Weight in a distant band can pull a mark far out, and the centre too.", "Densities of states are of both spins, and are converged to about 5%, except beside narrow peaks and in dips. Those at the Fermi level are averaged over about 0.1 eV, so beside a steep edge they take in its tail.", "The rest of the states lies in shells that aren't named, such as most elements' outer s, or in no orbital, as between the atoms. Most metals' empty p shells aren't projected on, so their neighbours' counts and shares take in part of that weight.", "These states are calculated without spin–orbit coupling, which would split Pt 5d.", "The remaining notes are on the crystal's structure and ground state.", "r²SCAN puts the magnetic metals Cr, Fe and Co too low in energy beside many of their compounds, so one that has been made can seem unstable, most of all where that element is among its competing phases.", "r²SCAN can give a metal moments that are too large, or that the real one lacks, and can choose the wrong order."], "structure": {"cell": {"a": 3.819, "c": 11.438}, "sites": [["Fe", "1a", 0, 0, 0], ["Rh", "1c", 0.5, 0.5, 0], ["Rh", "2e", 0, 0.5, 0.5], ["Rh", "2h", 0.5, 0.5, 0.3308], ["Rh", "4i", 0, 0.5, 0.1621], ["Pt", "2g", 0, 0, 0.334]], "relaxed_in": "r²SCAN", "starting_structure": "a calculated one from the Alexandria database"}, "values": {"filled_shells": {"Fe 3d": {"electrons_per_atom": 6.4, "centre_eV": -3.59, "lower_mark_eV": -5.4, "upper_mark_eV": -1.0}, "Rh 4d": {"electrons_per_atom": 8.2, "centre_eV": -2.92, "lower_mark_eV": -5.6, "upper_mark_eV": -0.6}, "Pt 5d": {"electrons_per_atom": 8.8, "centre_eV": -4.07, "lower_mark_eV": -6.0, "upper_mark_eV": -1.1}}, "states_at_the_fermi_level_per_eV_per_atom": 1.24, "mean_states_per_eV_per_atom_in_ranges_from_the_fermi_level": {"−1.5 to 0 eV": 1.33, "−0.3 to 0 eV": 1.2, "0 to 0.3 eV": 1.34, "0 to 1.5 eV": 0.99}, "shares_at_the_fermi_level_percent": {"Rh 4d": 78, "Pt 5d": 14, "Fe 3d": 3, "the rest": 5}, "states_at_the_fermi_level_per_eV_per_atom_of_its_element": {"Fe 3d": 0.45, "Rh 4d": 1.29, "Pt 5d": 1.05}}, "ground_state": {"method": "r²SCAN", "program": "our DFT code", "energy_above_hull_meV_per_atom": 43, "magnetic_order": "ferromagnetic"}, "notes_on_the_results": {"notes": ["Within 1.5 eV of the Fermi level the density of states, per eV and atom and averaged over about 0.1 eV, is highest (1.53) at −1.20 eV. Within 1.5 eV of the Fermi level it is lowest (0.59) at +1.20 eV."]}, "run_times": {"this_property": ["Our DFT code, r²SCAN single point with density of states (12 atoms, 243 k-points, 1,734-point k-mesh for the density of states, spin-polarised): 30 s on 16 vCPUs (AMD EPYC)."]}}